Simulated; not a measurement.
{"formula": "Mn3Cr3S8", "space_group": "R-3m", "property": "magnetic ground state among collinear orders", "method": {"name": "r²SCAN", "program": "dft", "known_error": "On metals of V to Ni other than oxides and halides in our tests, it told rightly whether a magnet has a net moment or is an antiferromagnet in 82 of 96, made strong magnets' net moments 14% too large on average, and gave moments to 13 of 22 that have no magnetic order. Its competing phases and elements may have used any of our builds. Put on one zero, their energies agreed within 0.13 meV per atom in nine of ten, but about one magnetic run in fifty ended in another state."}, "notes": ["The moments are spins alone, and a site's is that within a sphere whose radius is about 0.4 of its atom's shortest bond.", "A label such as Mn1 counts that element's sites, in the structure's order.", "The polarisation is averaged over about 0.1 eV.", "Without a U, r²SCAN can turn an insulating sulfide or selenide with moments into a metal, as r²SCAN did GaV₄S₈ in our tests, though most such metals had no gap in HSE06 either.", "r²SCAN can give a metal moments that are too large, or that the real one lacks, and can choose the wrong order."], "caution": "Some of these results are doubtful; see the notes after them.", "values": {"magnetic_order": "ferrimagnetic", "kind_of_order_is_decided_in_this_method": false, "net_moment_μB_per_formula_unit": 13.0, "magnetisation_T": 0.58, "site_moments_μB": {"Mn1": 3.83, "Mn2": [4.12, -4.06], "Cr": 2.77, "S1": -0.07, "S2": -0.06}, "spin_polarisation_at_fermi_level_percent": 100, "whole_band_gap_of_the_insulating_spin_eV": 1.55, "list_of_orders": [{"order": "the ground state's order (spins opposed in none of the Cr–Cr pairs at 3.59 Å, none of the Cr–Mn1 pairs at 3.60 Å and half of the Mn1–Mn2 pairs at 4.21 Å)", "energy_meV_per_magnetic_atom": -9.1}, {"order": "spins opposed in none of the Cr–Cr pairs at 3.59 Å, none of the Cr–Mn1 pairs at 3.60 Å and all of the Mn1–Mn2 pairs at 4.21 Å", "energy_meV_per_magnetic_atom": -4.3}, {"order": "spins opposed in none of the Cr–Cr pairs at 3.59 Å, all of the Cr–Mn1 pairs at 3.60 Å and half of the Mn1–Mn2 pairs at 4.21 Å", "energy_meV_per_magnetic_atom": -0.6}, {"order": "parallel spins", "energy_meV_per_magnetic_atom": 0}, {"order": "Cr opposed to Mn (spins opposed in none of the Cr–Cr pairs at 3.59 Å, all of the Cr–Mn1 pairs at 3.60 Å and none of the Mn1–Mn2 pairs at 4.21 Å)", "energy_meV_per_magnetic_atom": 9.0}]}, "structure": {"cell": {"a": 7.158, "c": 17.543}, "sites": [["Mn", "3a", 0, 0, 0], ["Mn", "6c", 0, 0, 0.3757], ["Cr", "9d", 0.5, 0, 0.5], ["S", "6c", 0, 0, 0.2392], ["S", "18h", 0.1534, 0.8466, 0.0886]], "relaxed_in": "r²SCAN", "starting_structure": "a calculated one from the Alexandria database"}, "ground_state": {"method": "r²SCAN", "program": "dft", "energy_above_hull_meV_per_atom": 12}, "notes_on_the_results": {"notes": ["By their coarse meshes of k-points, the list's energies can be several meV off.", "The magnetic order is undecided, since the lowest states are too close to rank with confidence. One of them has a net moment of 3.0 μB per formula unit, and the values are for another. Spins are parallel out to 3.58 Å, and opposed in half of the Cr–Mn2 pairs at 4.19 Å and in half of the Mn1–Mn2 pairs at 4.20 Å.", "This is the lowest state found from 14 collinear starts. The list's distances and energies, per Mn or Cr atom, are from rougher runs with fewer k-points, on the structure relaxed from parallel spins. With the two compared states relaxed and with the full k-points, this state lies 11.5 meV per Mn or Cr atom below parallel spins. The list leaves out further states, from +0.1 up.", "The Mn ions lie on a symmetry axis and, by a rough count from the net moment, may have their d level partly filled, and no run started from a Jahn–Teller distortion that alternates from ion to ion. So r²SCAN could have missed a gap that needs such a distortion, or an order of the orbitals or charges.", "In its magnetic order, a distortion shifts atoms by up to 0.03 Å, which is averaged out in the structure that is given.", "It is a half-metal, with its gap in the minority spin."]}}